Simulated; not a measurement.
{"film": "amorphous Ga–Zn oxide (Ga:Zn = 1:1)", "defect": "one added H", "method": "Plane-wave PAW DFT in VASP 6.6.1, with the potentials In_d, Ga_d_GW, Zn, O and H, at 450 eV, in a periodic amorphous cell of about 72 metal atoms, made self-consistent at the one k-point (¼, ¼, ¼). Each run begins with a rough one in PBEsol, which in a charged cell gives a BRMIX warning, as it starts from neutral atoms. Every run is a single point at a structure that r²SCAN relaxed in our DFT code, in a cell that a learned potential had quenched. A defect's structure is a minimum from a search about one site. It needn't be the lowest there, nor its charge the stable one. The cell has one defect for about 100 O, and a uniform background cancels any charge. Its O are matched to the perfect film's by the least movement, which also names any vacant site, and a distance from the defect is from the nearest of that site and its H. r²SCAN and LAK are meta-GGAs, and HSE06 is a screened hybrid. A quadrupole coupling, as NMR sees it, is C_Q = eQV_zz/h, where V_zz is the largest principal value in size of the electric field gradient at the nucleus, with the atoms at rest and no spin. η is that tensor's asymmetry, from 0 to 1, and near 1 the sign of C_Q means little. Q is 2.85783 for ²H, −25.58 for ¹⁷O, 772 for ¹¹⁵In, 107 for ⁷¹Ga and 122 for ⁶⁷Zn, in mb (Pyykkö, Mol. Phys. 116, 1328, 2018), the last good to 8%. The cores are frozen, so their polarisation is left out. The atoms described are any H, any hydroxyl's O, the nearest metal to any H on metal and, where electrons are trapped, the nearby metal or pair of metals whose spheres gain most s electrons in r²SCAN. Beside an H, those must also match the metals that hold the electrons in our DFT code. If that leaves no O or no metal, the most changed one is added, which is that within 4 Å whose 1s level the defect moves most, up or down. In, Ga and Zn count as bonded to O within 2.65, 2.35 and 2.5 Å, and to H within 2.45, 2.2 and 2.25, and H to O within 1.3.", "film's_making": "The film is modelled by 8 cubic, periodic and stoichiometric cells of 162 atoms, with no surface and no hydrogen of their own. A learned potential cooled each from a melt, at 10 K/ps from 1,900 to 700 K, at no pressure. r²SCAN relaxed the cells to zero pressure, though a cube keeps a shear stress of about 1 GPa, and aged them: it put a vacancy (neutral, and +2) or a proton at each O, or a hydride beside each metal atom, relaxed, undid that and relaxed again, and kept any form that was over 0.04 eV lower with no O–O or metal–metal bond. A wider search can still find lower ones. A sputtered or ALD film isn't made so, and its structure may differ.", "known_errors": "Against PySCF's r²SCAN with all electrons in 11 small molecules, the gradients at In, Ga and Zn were on average 10 to 12% too small with the usual potentials, and 2 to 4% with semicore ones, which free the next s and p shells. With either they were about 4% too small at O, and 3% too large at H. In four cells of amorphous InGaZnO₄, semicore potentials raised In's by 10%, Ga's by 9% and Zn's by 4%. No value here is corrected for that. In five defects' cells with the usual potentials, a cutoff of 600 eV or four k-points moved an element's in r²SCAN by under 1% on average. No larger cell was tried, and no second code has repeated a film.", "lab_check": "Against seven measured couplings of Zn, Ga and O in crystalline oxides and hydroxides, r²SCAN's median miss was 20%, which misses our bar of 15%, LAK's 20% and HSE06's 18%. r²SCAN's were 20 to 26% too small at three Ga, 43% at the one Zn, and up to 17% too large at three O. With semicore potentials, which we tried afterwards, its median miss was 18%. We found none at In or H, or in a film.", "series": "Quadrupole couplings: added H atoms in amorphous Ga–Zn oxide (Ga:Zn = 1:1)", "cell": {"name": "cell 7, site 87", "atoms_with_no_defect": "Ga36 Zn36 O90", "side_Å": 12.69, "film's_density_g/cm³": 5.17}, "charge": "+1", "hydrogen_is": "a hydroxyl", "atoms_within_4_Å_of_the_defect_or_described_below,_by_their_numbers_in_this_cell,_xyz_in_Å": "H 162: 0.00 0.00 0.00; O 115: 0.68 0.47 0.50; Ga 32: 1.30 -0.56 1.95; Zn 51: 2.13 0.87 -0.83; O 104: 1.77 -0.85 -1.90; O 149: -1.97 -0.93 1.84; O 113: -2.57 1.25 -0.29; Ga 16: -2.54 0.77 1.46; Zn 63: -2.25 0.43 -2.03; O 117: -1.07 -0.70 -2.90; O 138: 1.33 -2.34 1.80; O 83: -1.27 -2.98 -0.33; O 98: -1.42 2.05 2.30; O 87: 1.53 2.04 -2.28; Zn 44: 0.17 3.12 -1.62; Ga 4: 0.66 -1.04 -3.32; Ga 14: -2.56 -2.40 0.83; O 121: 2.97 0.26 2.06; Zn 59: 0.20 -3.56 0.75; Zn 50: -1.45 -2.45 -2.29; O 161: 0.70 -0.03 3.61; Ga 15: 0.00 3.18 1.88; O 103: -1.55 2.44 -2.34; O 122: -0.20 3.76 0.15", "nuclei": [{"nucleus": "²H of atom 162", "is": "a hydroxyl's H", "neighbours_(and_how_many_O_each_metal_has)": "nearest O at 0.966 and 2.74 Å; its O has Ga at 1.88 Å (4 O), Zn at 2.00 Å (5 O)", "C_Q_MHz": {"r²SCAN": 0.305, "LAK": 0.306, "HSE06": 0.306}, "η": {"r²SCAN": 0.06, "LAK": 0.06, "HSE06": 0.06}}, {"nucleus": "¹⁷O of atom 115", "is": "a hydroxyl's O", "neighbours_(and_how_many_O_each_metal_has)": "Ga at 1.88 Å (4 O), Zn at 2.00 Å (5 O); H at 0.966 Å", "from_the_defect_Å": 0.97, "in_the_perfect_film": "Ga at 1.86 Å (4 O), Ga at 1.90 Å (4 O), Zn at 1.93 Å (4 O)", "moved_from_there_Å": 0.27, "in_the_perfect_film_in_r²SCAN": {"C_Q_MHz": 4.93, "η": 0.28}, "C_Q_MHz": {"r²SCAN": -6.71, "LAK": -6.91, "HSE06": -6.74}, "η": {"r²SCAN": 0.93, "LAK": 0.85, "HSE06": 0.94}}, {"nucleus": "⁷¹Ga of atom 15", "is": "the most changed metal within 4 Å", "neighbours": "O at 1.83, 1.85, 1.86 and 1.98 Å; nearest metal Zn at 3.01 Å", "from_the_defect_Å": 3.7, "in_the_perfect_film": "O at 1.83, 1.86, 1.87 and 1.90 Å; nearest metal Zn at 2.99 Å", "moved_from_there_Å": 0.98, "in_the_perfect_film_in_r²SCAN": {"C_Q_MHz": 13.2, "η": 0.96}, "C_Q_MHz": {"r²SCAN": 22.4, "LAK": 22.5, "HSE06": 23.4}, "η": {"r²SCAN": 0.66, "LAK": 0.65, "HSE06": 0.66}}], "other_atoms_within_4_Å": {"columns": "the atom (and its neighbours), its distance from the defect in Å, C_Q in MHz in the perfect film in r²SCAN, the same here in r²SCAN, LAK and HSE06, and η here in r²SCAN", "rows": ["Ga 32 (4 O) 2.41 -18.7 16.4 16.4 17.1 0.91", "Zn 51 (5 O, was 4 O) 2.44 -18.5 -11.2 -11.2 -11.5 0.83", "O 104 (Ga2Zn) 2.74 2.64 3.47 3.31 3.59 0.14", "O 149 (Ga2Zn) 2.86 4.12 -4.03 -3.79 -4.20 0.88", "O 113 (Ga2Zn) 2.87 5.23 5.26 4.90 5.46 0.64", "Ga 16 (4 O) 3.02 -12.8 -12.0 -11.9 -12.6 0.94", "Zn 63 (4 O) 3.06 37.4 37.5 38.0 38.0 0.42", "O 117 (GaZn2) 3.17 4.43 4.39 4.01 4.57 0.69", "O 138 (GaZn2) 3.24 -4.25 -4.11 -3.79 -4.32 0.93", "O 83 (GaZn3) 3.26 -2.65 -2.65 -2.50 -2.78 0.99", "O 98 (Ga2Zn) 3.39 -3.49 -4.28 -4.05 -4.45 0.83", "O 87 (GaZn2) 3.42 4.16 4.29 3.95 4.50 0.94", "Zn 44 (4 O) 3.52 -23.6 -26.8 -26.8 -27.8 0.86", "Ga 4 (4 O) 3.54 22.0 21.0 20.9 21.8 0.34", "Ga 14 (4 O) 3.60 -11.9 -13.1 -13.1 -13.9 0.43", "O 121 (Ga3) 3.62 3.36 4.18 3.91 4.36 0.17", "Zn 59 (4 O) 3.65 18.9 16.0 16.3 16.3 0.22", "Zn 50 (4 O) 3.65 -31.3 -31.2 -31.3 -32.8 0.77", "O 161 (Ga2Zn2) 3.68 -2.23 2.43 2.37 2.52 0.73", "O 103 (Ga2Zn2) 3.72 -3.35 -3.34 -3.27 -3.41 0.90", "O 122 (Ga2Zn) 3.76 4.22 3.88 3.64 4.05 0.71"]}, "run_times": ["r²SCAN ground state, with core levels and field gradients, in VASP, 2 runs (162 to 163 atoms): 481 to 645 s each on 16 vCPUs (AMD EPYC, Intel Xeon).", "LAK ground state, with core levels and field gradients, in VASP (163 atoms): 432 s on 16 vCPUs (Intel Xeon).", "HSE06 ground state, with core levels and field gradients, in VASP (163 atoms): 3,748 s on 16 vCPUs (AMD EPYC)."]}